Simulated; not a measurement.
{"formula": "VNiP2", "space_group": "Pnma", "property": "magnetic ground state among collinear orders", "method": {"name": "r²SCAN", "program": "dft", "known_error": "On metals of V to Ni other than oxides and halides in our tests, it told rightly whether a magnet has a net moment or is an antiferromagnet in 82 of 96, made strong magnets' net moments 14% too large on average, and gave moments to 13 of 22 that have no magnetic order. Its competing phases and elements may have used any of our builds. Put on one zero, their energies agreed within 0.13 meV per atom in nine of ten, but about one magnetic run in fifty ended in another state."}, "values": {"magnetic_order": "none", "kind_of_order_is_decided_in_this_method": true, "net_moment_μB_per_formula_unit": 0.0}, "structure": {"cell": {"a": 5.202, "b": 3.204, "c": 11.737}, "sites": [["V", "4c", 0.0117, 0.25, 0.1693], ["Ni", "4c", 0.0104, 0.25, 0.4126], ["P", "4c", 0.1524, 0.25, 0.6983], ["P", "4c", 0.1799, 0.25, 0.9634]], "relaxed_in": "r²SCAN", "starting_structure": "a calculated one from the Alexandria database"}, "ground_state": {"method": "r²SCAN", "program": "dft", "energy_above_hull_meV_per_atom": 5}, "notes_on_the_results": {"notes": ["No lower state came from starting with parallel or opposed spins."]}}